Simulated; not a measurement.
{"formula": "Tl2SeI2Br4", "space_group": "I4/m", "property": "spin–orbit splittings at the band edges", "method": {"name": "r²SCAN with spin–orbit coupling", "program": "dft", "known_error": "In our tests on 11 semiconductors with no atom heavier than tellurium, r²SCAN's split-off energies were typically 5% under the measured ones (in Carrier and Wei, arXiv:cond-mat/0403409), while its gaps are usually too narrow, and its spin splittings have had only one test against measurement (Sakano et al., arXiv:1205.3005)."}, "notes": ["The bands, and so the gap, were made self-consistent with spin–orbit coupling, with no atom moved.", "The crystal has an inversion, which with time reversal keeps every level twofold, so no band's spins are split.", "Coordinates of k are in the reciprocal axes of the conventional cell.", "The remaining notes are on the crystal's structure and ground state.", "Without spin–orbit coupling, the gap in r²SCAN+rVV10 of a halide of Tl or Pb is typically about 10% too narrow."], "structure": {"cell": {"a": 7.244, "c": 11.211}, "sites": [["Tl", "4d", 0, 0.5, 0.25], ["Se", "2a", 0, 0, 0], ["I", "4e", 0, 0, 0.2504], ["Br", "8h", 0.1969, 0.2974, 0]], "relaxed_in": "r²SCAN+rVV10", "starting_structure": "a calculated one, made by putting other elements into a structure from the Materials Project or the Crystallography Open Database and relaxing it with the learned potential PET-OMat"}, "values": {"r²SCAN_gap_without_the_coupling_eV": 1.55, "r²SCAN_gap_with_the_coupling_eV": 1.46, "valence_top_at": "near k = (0.5, 0.5, 0.17)", "conduction_bottom_at": "zone-boundary point k = (0.5, 0, 0.5)", "valence_spin_splitting_meV": 0, "valence_spin_splitting_coefficient_α_eV_Å": 0, "conduction_spin_splitting_meV": 0, "conduction_spin_splitting_coefficient_α_eV_Å": 0}, "ground_state": {"method": "r²SCAN+rVV10", "program": "dft", "energy_above_hull_meV_per_atom": 20, "magnetic_order": "none"}, "notes_on_the_results": {"notes": ["Without the coupling, neither edge is a threefold level that lies clear of the other bands, so no split-off energy is given."]}, "run_times": {"this_property": ["r²SCAN single point, 2 runs (9 atoms): 11 s (5×5×5 k-mesh) and 12 s (32 k-points) on 4 vCPUs (Intel Xeon).", "r²SCAN single point with band energies, 2 runs (9 atoms, 32 k-points): 16 s (bands at 54 k-points) and 19 s (bands at 35 k-points) on 4 vCPUs (Intel Xeon).", "r²SCAN+SOC single point with band energies (9 atoms, 32 k-points, with a search for the band edges over many further k-points): 6 s on 16 vCPUs (AMD EPYC).", "Together these used 5.5 vCPU-minutes."]}}